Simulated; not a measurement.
{"formula": "Au4AlGe", "space_group": "C2/c", "property": "plasma frequency and Fermi velocity", "method": {"name": "r²SCAN", "program": "The DFT code and BoltzTraP2 26.3.1", "known_error": "In our tests on 28 metals, its plasma frequencies missed the measured ones by 13% in the median and were mostly too high, most of all in the magnets Fe and FeSn, at 1.7 and 2.6 times the measured."}, "notes": ["BoltzTraP2 interpolated the bands from 5676 irreducible k-points. The sums over the Fermi surface are at 300 K, without spin–orbit coupling. The plasma frequency is Drude's, unscreened. All electrons are taken to have one mean free path λ, which isn't calculated. Correlations that make electrons heavier are left out."], "caution": "The crystal's structure or ground state is in some doubt; see the notes after the results.", "structure": {"cell": {"a": 7.612, "b": 10.379, "c": 5.56, "beta": 100.12}, "sites": [["Au", "8f", 0.0787, 0.2208, 0.0237], ["Au", "8f", 0.239, 0.3922, 0.4403], ["Al", "4e", 0, -0.0034, 0.25], ["Ge", "4e", 0, 0.5591, 0.25]], "relaxed_in": "r²SCAN", "starting_structure": "a calculated one from the Alexandria database"}, "values": {"plasma_frequency_eV": 5.65, "rms_fermi_velocity_1e5_m_per_s": 8.29, "resistivity_times_mean_free_path_1e-16_ohm_m2": 13.6, "lowest_plasma_frequency_eV": 5.43, "highest_plasma_frequency_eV": 5.85, "resistivity_times_mean_free_path_along_best_axis_1e-16_ohm_m2": 12.8, "resistivity_times_mean_free_path_along_worst_axis_1e-16_ohm_m2": 14.2}, "ground_state": {"method": "r²SCAN", "program": "dft", "energy_above_hull_meV_per_atom": 129, "magnetic_order": "none"}, "notes_on_the_results": {"notes": ["The plasma frequency is 5.85 eV at 17° from [10−1], 5.67 along b and 5.43 along [101], with a root mean square of 5.65. On their own k-mesh, these sums have 0.32 states per eV and atom at the Fermi level.", "The resistivity times λ is 12.8 × 10⁻¹⁶ Ω m² at 10° from [10−1], 13.9 along b and 14.2 at 8° from [101], with a harmonic mean of 13.6.", "The remaining notes are on the crystal's structure and ground state.", "Started from a learned potential's guess instead, DFT relaxes the crystal into another form, with space group C2/c and 18.36 Å³ per atom, which is 34 meV per atom lower, and which the energy above the hull doesn't count."]}, "run_times": {"this_property": ["r²SCAN single point with band energies, 16 runs (12 atoms, 252 k-points): from 14 s (bands at 320 k-points) to 85 s (bands at 776 k-points) on 16 vCPUs, summing to 11 min.", "BoltzTraP2, band interpolation and Boltzmann transport, 4 runs (12 atoms): from 6 s (5 bands, 109 irreducible k-points) to 34 s (6 bands, 1,999 irreducible k-points) on 4 vCPUs (AMD EPYC), summing to 62 s.", "BoltzTraP2, band interpolation and Boltzmann transport (12 atoms, 6 bands, 5,676 irreducible k-points): 78 s on 32 vCPUs (Intel Xeon).", "Together these used 3.7 vCPU-hours."]}}